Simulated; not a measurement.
{"film": "NiAl", "face": "NiAl(110)", "precursor": "Ni(CO)4", "co_reactants": ["Al(N(CH3)2)3", "H2"], "about": "A calculated cycle of thermal atomic layer deposition (ALD), in growth on one face of the film itself, so it says nothing of nucleation on another material. Its values are calculated, and use a measurement only where they say so. The precursor and the process may never have been tried, and volatility wasn't calculated. * marks an adsorbed species, (g) a gas and (s) a solid. Formulas show which atoms are joined, and no multiple bonds.", "caveat": "In rev-vdW-DF2's tests of this slab with Cl, CO and an adatom, a finer k-mesh than the energies' moved an energy of adsorption by up to 0.02 eV (1.2%), a wider cell (where the site was the same) by 0.01 eV (1.1%), and more held layers by 0.04 eV (2.9%), where the percentages are of those energies' mean size.", "series": ["Thermal ALD on NiAl(110) with Al(N(CH3)2)3 and then H2, in which the metal's precursor changes", "Thermal ALD on NiAl(110) from Ni(CO)4, in which the co-reactant changes", "Thermal ALD from Ni(CO)4 and Al(N(CH3)2)3 and then H2, in which the film or its face changes"], "conditions": "Ni(CO)4 at 10 Pa for 2 s, then Al(N(CH3)2)3 at 100 Pa for 10 s, then H2 at 100 Pa for 10 s, each followed by 5 s in vacuum. Single Al(N(CH3)2)3 units are in equilibrium with larger molecules, which are taken to land as such units with no barrier.", "method": {"slab": "The slab was cut from the crystal at rev-vdW-DF2's lattice (a = 2.881 Å), and is 6.2 Å thick, with its lowest 50% of atoms held and Al and Ni outermost. In rev-vdW-DF2 it had the lowest surface energy of 8 endings of 5 low-index faces that aren't polar, each in its smallest cell, at chemical potentials midway between those of the film's equilibria with its two neighbouring solids.", "dft": "Plane-wave PAW DFT in our DFT code. Each adsorbed fragment and each step was calculated alone on a slab about 11 to 14 Å wide. Learned potentials proposed poses and paths, and rev-vdW-DF2 gave the structures and the adsorbates' harmonic vibrations. r²SCAN+rVV10, optB88-vdW and RPBE are single points on those. optB88-vdW is close kin to rev-vdW-DF2, so their agreement shows little. RPBE has no dispersion, and can leave a molecule unbound on those structures, which acts as a false barrier to its landing, so its kinetics means little for bulky precursors.", "network": "The steps were listed by rule: the loss of each ligand, the scissions of small fragments, chosen transfers of H and of ligands, and the ways to volatile products. A step outside that list may be faster. A metal complex or silane that any of our cycles doses is taken only in the pose in which it lands, even where a step makes it on the face. Some have a form that is lower by 0.2 to about 2 eV, so such a step can be far too slow. A larger ligand breaks down only by the one or two routes that a rough search with the learned potential PET-MAD found easiest, and takes H in one order. That choice matters: for one Ru precursor, adding other cycles' carbon fragments cut the growth 7 to 600 times, and the precursor's own deposition thousands of times. The co-reactant by itself runs on all this cycle's steps, which depend on the precursor's ligands, so its own deposit, and whether growth counts as self-limited, can differ greatly between cycles on one face.", "rates": "Harmonic transition-state theory, on the adsorbates' own modes less a saddle's lowest, with those under 50 cm⁻¹ raised to that, and ideal gases with their full entropy. There's no tunnelling, and equivalent paths count once. Diffusion and a molecule's landing in its adsorbed state are assumed to have no barrier. An atom joins or leaves a solid, with no barrier, as a bare adatom. On a flat face a lone one usually lies well above the solid, so the last ligand may leave more easily at a real step or island. A metal atom can also do so with one of the face's O, as at a kink, and in a further run with one halogen. Either can give etching, which may or may not be real. Where DFT's layers of a compound film's own elements, or of Al or Zn, gather into islands, atoms also pass straight between those and the solids, which can speed etching as well as growth, though a step's values are a lone adatom's. Other atoms first have to leave theirs.", "simulation": "Our own mean-field rate equations, with 15 sites a nm² and nothing fitted to measurements, ran from the clean face for up to 100 cycles. Residues can go on building up for thousands, so even a growth that isn't marked as still changing may later fall, or stop. By-products never return, one with a metal, Si or B but no C or H leaves no faster than its vapour pressure in that functional allows (where it isn't also a reactant, and the calculated solids and 100 Pa of O2 can make it up; RPBE's is often many powers of ten above the others', and can give false etching), and the face keeps its structure. In a cycle, residues stay on top and block the face, and a solid that their chemical potentials favour is only noted. The precursor was also run by itself, on the steps that all its cycles on this face share, and once more with its metal's carbides, nitrides, oxides and phosphides free to grow and one atomic layer of the film within reach. Any carbon of its own can also become graphite, with no barrier, in a third such run, and in no other. In those three its own O, and its N except on a nitride, are crowded as its other fragments are. No other solid has a surface of its own, so the model can miss the growth of an oxide that ends a real window. The cycles ended sooner only where they repeated exactly, or were very slow to integrate. Any others are marked as still changing if their deposit varied by over 5% plus 0.005 atoms a nm² in the last 30, unless they swing. A swing's mean can depend on the time steps. The metal and each calculated compound of the film's two elements can grow, with no barrier to nucleation or to mixing, though a bare metal atom reaches a compound only through its pure solid, and one atomic layer of the earlier film can react in each cycle, or in the whole of a reactant's run by itself. Many windows rest on that depth. Bare foreign adatoms that are under 1e-20 a site name no solid, unless the face also holds islands of them, or bare carbon chains.", "crowding": "A fragment's binding weakens as in DFT's layers of it, or of one with the same two or more atoms other than H, and steeply beyond the densest, which a small cell can make too sharp for a large ligand. Any other, and NH3, is raised by the layer's spreading pressure times its van der Waals footprint, and if it's volatile by at most its binding. Any attraction in DFT's layers is left out, unless single atoms gather into islands. A gas with a calculated vapour pressure counts as volatile above 1e-4 Pa, a sharp switch that can itself start or stop the growth. Only this cycle's own layers lend their curves, so another cycle on this face may crowd the same fragment differently. A molecule that may lie on top of the layer takes almost no room, so one that evaporates slowly can pile up past a layer. A metal complex's saddle is raised as its reactants are, and any other by the mean of its two sides. There are no hydrogen bonds between unlike species, so NH3 and H2O are hindered too much. In 5678 of our rev-vdW-DF2 calculations of a fragment or a saddle in a layer of another, made after this rule was chosen, the mean rise was 0.52 eV, and 0.80 eV by this rule, whose mean error was 0.50 eV (77% of the rises' mean size). 40% of those layers were of O, CO, Cl or F, and 75% on pure metals. A full layer can jam, since a step's products need their whole size in it, which can give a false lack of growth. Growth can be very sensitive to those sizes: making one residue 7% smaller cut one cycle's a hundredfold, and giving fragments that differ only in H their own sizes, in place of one, moved some onsets by over 200 K, in several functionals alike. The model also assumes that H crowds only H, that bare metal atoms crowd only each other, that a co-reactant's own O, N, halogen, Si, B, Al or Zn species crowd only each other (but for O beside a halide or oxide precursor), and that all the rest crowd each other. In DFT's layers those groups do crowd each other. The assumption stands in for a real layer's defects and for reactions on top of it, so the groups' amounts can add up to more than a real face holds. One further run has a single group. Where a layer was calculated in two cells, and its lone fragment binds more strongly in the wider one than in the narrower, that gain is left out, as is any smaller repulsion."}, "checks_against_measurements": ["This model missed our pass mark against published processes (70% of each outcome right, and temperatures within 50 K, better than guessing their median and 75% in order). So did an earlier version, whose cases guided its changes. It ran at its own doses, on flat faces, and is fitted to no case, but wasn't built blind to any. Growth counted, self-limited or not, at any temperature that the paper tried, unless one foreign solid stayed favoured. The figures are rev-vdW-DF2's. Its new cases are too few for a pass. Of 6 processes that grew the metal, it grew it in 3, but all of those are just old cases with one more dose. In 6 that grew an oxide or a nitride, it grew no metal, but nothing else either. For 7 precursors, its temperatures of decomposition were a mean 219 K from the published ones (42% of the absolute temperature; +162 K with its sign), or 120 K (23%; +40 K) if their carbon can become graphite, against 85 K for guessing their median. Many of the published ones are only upper bounds, and one is disputed. On the old cases, which are no test of the changes, it grew the metal in 19 of the 24 that did (RPBE in 4, and rev-vdW-DF2 in 2 if every adsorbate crowds every other), and wrongly in 3 of the 11 that didn't. It was off by 78 K (16%; +58 K) in 18 lowest reported temperatures of growth, against 47 K for guessing, and by 267 K (50%; +255 K) in 8 of decomposition, or 126 K (24%; +37 K) with graphite, against 86 K. Temperatures outside 50 to 650 °C count as those ends, and without graphite 9 of the 15 precursors didn't decompose below 650 °C. Most of the processes that grew the metal burn the ligands of Ru, Rh or Ir, and none confirms the model's growth from a chloride, or of a silicide or an aluminide.", "Against the tabulated enthalpies of 26 whole reactions of 12 precursors (halides, carbonyls and RuO₄), for each molecule of precursor, the mean absolute error was 1.57 eV (47% of the mean size) in rev-vdW-DF2, 1.59 (47%) in r²SCAN+rVV10, 1.94 (57%) in optB88-vdW and 1.76 (52%) in RPBE. Every one was too far uphill in every method, so the methods' spread doesn't show this error. VASP repeated three of them in all but RPBE, and was a further 0.05 to 0.36 eV uphill (2% to 13% of the error). In rev-vdW-DF2, 93 differences between them of over 0.3 eV (5.1 on average) were 15% off, and 95% had the right sign. So rev-vdW-DF2 missed our pass mark (0.5 eV and 15%). For 3 that burn two precursors' ligands, the mean absolute error was 5.53 eV (8.9% of the mean size) in rev-vdW-DF2, 4.46 (7.1%) in r²SCAN+rVV10, 5.67 (9.1%) in optB88-vdW and 4.88 (7.8%) in RPBE. So rev-vdW-DF2 missed our pass mark (the same).", "Against 15 barriers of small molecules on Ru, Rh, Ir and NiAl, derived from measurements (three are those of functionals that match molecular beams, one of them RPBE), the mean absolute error was 0.41 eV (46% of the mean size) in rev-vdW-DF2, 0.50 (55%) in r²SCAN+rVV10, 0.35 (39%) in optB88-vdW and 0.16 (18%) in RPBE. On average rev-vdW-DF2 put the 7 from the gas 0.56 eV (77%) too low, the 5 splittings on the surface 0.29 eV (31%) too low and the 3 recombinations 0.28 eV (22%) too high. In rev-vdW-DF2, 29 differences between them of over 0.2 eV (0.87 on average) were 58% off, and 86% had the right sign. So rev-vdW-DF2 missed our pass mark (0.2 eV and 25%, with differences under 50% off and 85% right in sign). RPBE met it. Trends between faces are barely tested. No measured case had a halogen, a precursor or a large ligand, or was on Mo or a silicide.", "Against 9 binding energies of H, O and small molecules on Ru, Rh and Ir, derived from measurements, the mean absolute error was 0.33 eV (29% of the mean size) in rev-vdW-DF2, 0.49 (43%) in r²SCAN+rVV10, 0.33 (29%) in optB88-vdW and 0.29 (25%) in RPBE. In rev-vdW-DF2, all of them were too strong. RPBE's error is mostly that of NH₃ and two alkanes, which it binds too weakly or not at all. In rev-vdW-DF2, 7 differences between them of over 0.2 eV (0.61 on average) were 25% off, and 100% had the right sign. So rev-vdW-DF2 missed our pass mark (0.2 eV and 25%, with differences under 50% off and 85% right in sign). Trends between faces are barely tested. No measured case had a halogen, a precursor or a large ligand, or was on Mo or a compound."], "this_network": {"fragments": 68, "steps": {"with a saddle": 108, "with no saddle on their lowest proposed path": 1, "dropped, since a fragment of theirs falls apart by itself": 1}, "layers": 19}, "how_steps_are_given": "Each functional's list is the reaction energy and the barrier (electronic, in eV), and log10 of the rate constant per second at 200, 300 and 400 °C. All are for the bare face, and count from reactants that lie apart, so crowding changes them. A rate is the constant times each reactant's coverage, and a landing's is for one site at its dose's pressure. The bonds and the prefactor are rev-vdW-DF2's, and the prefactor goes with the electronic barrier at 300 °C. The lists of fastest steps rank only scissions, chosen transfers and desorption, and not additions or most other reverse steps, which may be faster.", "cycle": {"simulation": "rev-vdW-DF2's at 50 °C", "outcome": "unlimited growth, off the film's composition, with solid C favoured", "its last cycle's balance for each Ni atom, to two figures, without traces but with side reactions, which an endless supply of gas can make huge": "Ni(CO)4(g) → Ni(s) + 4 CO(g)", "route": "One closed route along that cycle's net flows, for one unit of Ni. Others run beside it, so its net reaction needn't be the balance. On balance this route takes up no Al(N(CH3)2)3 and H2.", "net": {"reaction": "Ni(CO)4(g) → Ni(s) + 4 CO(g)", "electronic energy, and free energy at 200, 300 and 400 °C with each gas at 1 bar, in eV": {"rev-vdW-DF2": [2.85, 0.69, 0.28, -0.12], "r²SCAN+rVV10": [2.96, 0.81, 0.4, 0.0], "optB88-vdW": [2.76, 0.6, 0.19, -0.21], "RPBE": [2.65, 0.5, 0.09, -0.31]}, "agreement": "The functionals agree on the sign at 300 °C, where they differ by up to 0.31 eV, or 129% of its mean size.", "by_other_methods": {"about": "Enthalpy at 298 K, partly from measurement. The gases and the solid's free atoms are in each method, in Gaussians, with rev-vdW-DF2's vibrations. The atoms condense by their elements' measured enthalpies of sublimation (CRC Handbook, 2000), and a compound forms from its elements in rev-vdW-DF2. It has no spin–orbit coupling, whose lowering of a heavy atom would put deposition further downhill. No rate or simulation uses it. Against the tabulated enthalpies of 12 reductions of gaseous halides and oxides by H₂, the mean absolute error was 0.46 eV (20% of the mean size) in ωB97M-V, 0.55 (23%) in ωB97M(2) and 0.35 (15%) in CCSD(T). So ωB97M-V missed our pass mark (0.5 eV and 15%). On the 26 reactions by which the slabs' methods were checked, the mean absolute error was 0.72 eV (21% of the mean size) in ωB97M-V, 0.85 (25%) in ωB97M(2) and 0.32 (9.4%) in CCSD(T). On the 3 that burn ligands, the mean absolute error was 1.68 eV (2.7% of the mean size) in ωB97M-V, 1.68 (2.7%) in ωB97M(2) and 0.32 (2.1%) in CCSD(T) (on the 1 that gave a value). No scored case had Rh or Ir. The double hybrid ωB97M(2) can break down on Ni and Co complexes: it gives 4.0 eV for Ni(CO)4 → Ni + 4 CO, over twice CCSD(T)'s 1.9. No scored case had Co.", "enthalpy_at_25_°C_eV": {"CCSD(T)": 1.86, "ωB97M-V": 0.74, "ωB97M(2)": 4.01}}}, "doses": [{"dose": "Ni(CO)4", "sum": "Ni(CO)4(g) → Ni(s) + 4 CO(g)", "steps": [{"step": "Ni(CO)4(g) → Ni(CO)4*", "rev-vdW-DF2": [-1.73, 0.0, 3.8, 3.7, 3.7], "r²SCAN+rVV10": [-2.12, 0.0, 3.8, 3.7, 3.7], "optB88-vdW": [-1.66, 0.0, 3.8, 3.7, 3.7], "RPBE": [-0.4, 0.0, 3.2, 2.7, 2.3]}, {"step": "Ni(CO)4* → Ni(CO)3* + CO*", "note": "Its lowest proposed path had no saddle. Any further barrier is the height of a pose on that path over the lowest one.", "rev-vdW-DF2": [-0.43, 0.0, 13.0, 13.1, 13.1], "r²SCAN+rVV10": [-0.44, 0.0, 13.0, 13.1, 13.1], "optB88-vdW": [-0.4, 0.0, 13.0, 13.1, 13.1], "RPBE": [-0.5, 0.0, 13.0, 13.1, 13.1], "log10_prefactor": 13.1}, {"step": "Ni(CO)3* → Ni(CO)2* + CO*", "rev-vdW-DF2": [-0.02, 0.28, 9.8, 10.3, 10.7], "r²SCAN+rVV10": [0.02, 0.28, 9.7, 10.2, 10.6], "optB88-vdW": [-0.04, 0.28, 9.8, 10.3, 10.6], "RPBE": [-0.12, 0.29, 9.7, 10.2, 10.6], "bonds_at_the_saddle": "Ni–C 2.75 Å", "log10_prefactor": 12.7}, {"step": "Ni(CO)2* → Ni(CO)* + CO*", "rev-vdW-DF2": [0.39, 0.53, 7.2, 8.2, 8.9], "r²SCAN+rVV10": [0.39, 0.55, 7.0, 8.0, 8.8], "optB88-vdW": [0.38, 0.51, 7.5, 8.4, 9.1], "RPBE": [0.28, 0.47, 7.9, 8.8, 9.4], "bonds_at_the_saddle": "Ni–C 2.50 Å", "log10_prefactor": 12.9}, {"step": "Ni(CO)* → Ni* + CO*", "rev-vdW-DF2": [0.45, 0.68, 5.1, 6.3, 7.2], "r²SCAN+rVV10": [0.44, 0.65, 5.4, 6.6, 7.4], "optB88-vdW": [0.48, 0.73, 4.5, 5.9, 6.8], "RPBE": [0.55, 0.85, 3.2, 4.8, 5.9], "bonds_at_the_saddle": "Ni–C 2.75 Å", "log10_prefactor": 12.3}, {"step": "CO* → CO(g)", "times": "4", "rev-vdW-DF2": [1.29, 1.29, 2.7, 4.9, 6.4], "r²SCAN+rVV10": [1.47, 1.47, 0.7, 3.3, 5.0], "optB88-vdW": [1.23, 1.23, 3.2, 5.3, 6.8], "RPBE": [0.92, 0.92, 6.5, 8.0, 9.1], "log10_prefactor": 16.2}, {"step": "Ni* → Ni(s)", "reaction_energy_eV": {"rev-vdW-DF2": -0.96, "r²SCAN+rVV10": -1.2, "optB88-vdW": -0.92, "RPBE": -0.87}}]}]}, "competing_reactions": {"fastest_steps_of_each_reactant_and_ligand": {"Ni(CO)4*": [{"step": "Ni(CO)4* → Ni(CO)3* + CO*", "values": "as above"}, {"step": "Ni(CO)4* → Ni(CO)4(g)", "rev-vdW-DF2": [1.73, 1.73, -0.6, 2.5, 4.6], "r²SCAN+rVV10": [2.12, 2.12, -4.8, -1.0, 1.6], "optB88-vdW": [1.66, 1.66, 0.1, 3.0, 5.1], "RPBE": [0.4, 0.4, 13.0, 13.1, 13.1], "log10_prefactor": 17.7}], "Al(N(CH3)2)3*": [{"step": "Al(N(CH3)2)3* → Al(N(CH3)2)2* + N(CH3)2*", "rev-vdW-DF2": [0.36, 0.69, 6.1, 7.3, 8.2], "r²SCAN+rVV10": [0.35, 0.75, 5.5, 6.8, 7.8], "optB88-vdW": [0.44, 0.71, 5.8, 7.1, 8.0], "RPBE": [0.41, 0.64, 6.6, 7.7, 8.6], "bonds_at_the_saddle": "Al–N 2.85 Å", "log10_prefactor": 13.4}, {"step": "Al(N(CH3)2)3* → Al(N(CH3)2)3(g)", "rev-vdW-DF2": [2.57, 2.57, -7.3, -2.6, 0.6], "r²SCAN+rVV10": [2.76, 2.76, -9.3, -4.3, -0.9], "optB88-vdW": [2.69, 2.69, -8.6, -3.7, -0.4], "RPBE": [0.75, 0.75, 12.1, 13.1, 13.1], "log10_prefactor": 19.9}], "H2*": [{"step": "H2* → H2(g)", "rev-vdW-DF2": [0.04, 0.04, 11.8, 11.7, 11.6], "r²SCAN+rVV10": [0.04, 0.04, 11.8, 11.7, 11.6], "optB88-vdW": [0.05, 0.05, 11.6, 11.6, 11.5], "RPBE": [-0.01, 0.0, 12.3, 12.1, 11.9], "log10_prefactor": 12.0}, {"step": "H2* → 2 H*", "note": "Its top is the highest of several saddles.", "rev-vdW-DF2": [-0.57, 0.21, 8.8, 9.0, 9.2], "r²SCAN+rVV10": [-0.86, 0.01, 10.9, 10.8, 10.7], "optB88-vdW": [-0.44, 0.33, 7.5, 8.0, 8.3], "RPBE": [-0.36, 0.38, 6.9, 7.5, 7.9], "bonds_at_the_saddle": "H–H 1.26 Å", "log10_prefactor": 10.9}], "CO*": [{"step": "CO* → CO(g)", "values": "as above"}, {"step": "CO* → C* + O*", "rev-vdW-DF2": [-0.24, 1.56, -4.3, -1.5, 0.4], "r²SCAN+rVV10": [-0.36, 1.58, -4.5, -1.7, 0.3], "optB88-vdW": [-0.36, 1.53, -4.0, -1.3, 0.7], "RPBE": [0.26, 2.04, -9.4, -5.7, -3.1], "bonds_at_the_saddle": "C–O 1.81 Å", "log10_prefactor": 12.2}], "N(CH3)2*": [{"step": "N(CH3)2* → CH3NCH2* + H*", "rev-vdW-DF2": [0.19, 0.82, 5.2, 6.5, 7.4], "r²SCAN+rVV10": [0.04, 0.73, 6.2, 7.3, 8.1], "optB88-vdW": [0.27, 0.93, 4.0, 5.5, 6.6], "RPBE": [0.37, 0.99, 3.4, 5.0, 6.2], "bonds_at_the_saddle": "C–H 1.56 Å", "log10_prefactor": 13.7}]}, "the_precursor_alone": {"about": "One dose and purge of the precursor on the clean face at 400 °C, in rev-vdW-DF2's simulation.", "gases_given_off_less_taken_up_per_nm2": {"CO(g)": 620000, "Ni(CO)4(g)": -160000, "CO2(g)": 0.017}, "left_on_each_nm2": {"Ni*": 1.7, "O*": 0.59, "C2*": 0.23, "C*": 0.16}, "one_of_its_routes": "Ni(CO)4(g) → Ni(s) + 4 CO(g)", "steps": [{"step": "Ni(CO)4(g) → Ni(CO)4*", "values": "as above"}, {"step": "Ni(CO)4* → Ni(CO)3* + CO*", "values": "as above"}, {"step": "Ni(CO)3* → Ni(CO)2* + CO*", "values": "as above"}, {"step": "Ni(CO)2* → Ni(CO)* + CO*", "values": "as above"}, {"step": "Ni(CO)* → Ni* + CO*", "values": "as above"}, {"step": "CO* → CO(g)", "times": "4", "values": "as above"}, {"step": "Ni* → Ni(s)", "values": "as above"}]}, "by_thermodynamics": {"about": "Each reactant's most favourable overall reaction by itself or with the film, whatever its rate, among the calculated solids and this network's gases, by rev-vdW-DF2's free energy at 300 °C.", "Ni(CO)4": {"reaction": "49/6 NiAl(s) + Ni(CO)4(g) → 11/6 Ni5Al3(s) + 4/3 Al2O3(s) + 4 C(s)", "electronic energy, and free energy at 200, 300 and 400 °C with each gas at 1 bar, in eV": {"rev-vdW-DF2": [-13.51, -11.48, -11.09, -10.68], "r²SCAN+rVV10": [-14.37, -12.34, -11.94, -11.54], "optB88-vdW": [-14.27, -12.24, -11.84, -11.44], "RPBE": [-9.69, -7.66, -7.27, -6.86]}, "agreement": "The functionals agree on the sign at 300 °C, where they differ by up to 4.67 eV, or 44% of its mean size."}, "Al(N(CH3)2)3": {"reaction": "10 NiAl(s) + [Al(N(CH3)2)3]2(g) → 2 Ni5Al3(s) + 6 AlN(s) + 3 C(s) + 9 CH4(g)", "electronic energy, and free energy at 200, 300 and 400 °C with each gas at 1 bar, in eV": {"rev-vdW-DF2": [-14.63, -19.82, -20.74, -21.63], "r²SCAN+rVV10": [-15.45, -20.65, -21.56, -22.46], "optB88-vdW": [-15.64, -20.83, -21.74, -22.64], "RPBE": [-13.9, -19.09, -20.0, -20.9]}, "agreement": "The functionals agree on the sign at 300 °C, where they differ by up to 1.74 eV, or 8% of its mean size."}, "H2": "none"}, "decomposition_in_the_gas": {"method": "Single points in Gaussian bases in our DFT code, on PBE0-D3(BJ) structures, for the single steps that a search with the learned potential OrbMol-v2 found likeliest. Saddles have transition-state theory's rates, and bonds that break without one a ceiling, from rejoining at every collision. The rates are for 10 Pa of the vapour in 100 Pa of N2, and are forward ones alone, so less is lost where the products rejoin. Surfaces, chains and routes of several steps aren't counted, and can be far faster. Against 5 measured rates of silanes' and aluminium alkyls' eliminations at high pressure, the rates were off by a mean factor of 18.1 in ωB97M-V, 19.8 in PBE0-D3(BJ) and 86.0 in r²SCAN-D4. As free-energy barriers, in ωB97M-V, 8 differences between them of over 0.2 eV (0.68 on average) were 29% off, and 100% had the right sign. So ωB97M-V missed our pass mark (tenfold, with differences under 50% off and 85% right in sign). No transition metal's rate was checked, nor the slowing at low pressure. These rates aren't in the simulation.", "Ni(CO)4": {"fastest_at_400_°C": "Ni(CO)4 → Ni(CO)3 + CO", "doubts": ["Some of these results are doubtful; see the notes after them."], "log10 of a ceiling on the calculated channels' forward rate per second at 200, 300 and 400 °C": {"ωB97M-V": [4.4, 5.4, 6.0], "PBE0-D3(BJ)": [3.4, 4.7, 5.5], "r²SCAN-D4": [1.8, 3.6, 4.7], "ωB97M(2)": [0.3, 2.5, 3.9], "CCSD(T)": [2.6, 4.2, 5.1]}, "notes_on_the_results": {"doubts": ["ωB97M-V's energy of Ni(CO)4 → Ni(CO)3 + CO is 29 kJ/mol below CCSD(T)'s 131 (both electronic), so the main value is unsure."]}}, "Al(N(CH3)2)3": {"fastest_at_400_°C": "Al(N(CH3)2)3 → AlH(N(CH3)2)2 + CH3NCH2", "doubts": ["These are the rates of the route through single Al(N(CH3)2)3 alone, and neither the vapour's rate nor a ceiling on it: at 300 °C it's mostly oligomers, which may decompose far faster by themselves.", "Some of these results are doubtful; see the notes after them."], "log10 of the calculated channels' forward rate per second at 200, 300 and 400 °C": {"ωB97M-V": [-10.5, -5.0, -1.2], "PBE0-D3(BJ)": [-9.6, -4.3, -0.5], "r²SCAN-D4": [-8.3, -3.2, 0.4], "ωB97M(2)": [-10.5, -5.0, -1.2], "CCSD(T)": [-10.8, -5.3, -1.4]}, "notes_on_the_results": {"doubts": ["The splitting of Al2(N(CH3)2)6 isn't counted as decomposition. In ωB97M-V, under 0.1% of the formula units in 10 Pa are single Al(N(CH3)2)3 at 100 °C, and 16.8% at 400 °C. The total lacks their reactions with each other, and the oligomers' own channels."]}}, "H2": {"fastest_at_400_°C": "H2 → 2 H", "log10 of a ceiling on the calculated channels' forward rate per second at 200, 300 and 400 °C": {"ωB97M-V": [-39.8, -31.6, -25.8], "PBE0-D3(BJ)": [-38.0, -30.1, -24.5], "r²SCAN-D4": [-39.4, -31.3, -25.6], "ωB97M(2)": [-39.8, -31.6, -25.8], "CCSD(T)": [-40.2, -31.9, -26.1]}}}}, "simulated_growth": {"about": "Simulated every 25 °C. Growth is the metal's atoms a nm² in the last cycle, and counts from 0.15. It's unlimited, as in chemical vapour deposition, if it's over 30 or if a dose of the precursor by itself still deposits over a quarter as much after 200 to 1,900 s of it, on the shared steps, which lack any traps or routes that this cycle's add. That deposit may then still be changing, by tenfold or more. What one reactant deposits otherwise is named at about that share, and etching is a net loss of the metal. Such rates assume an endless supply of gas. Self-limited growth needn't be saturated, since the cycle may clear the residues that stop a reactant by itself. A window is where growth is self-limited, the metal's share of the deposit is within 9 at.% of the film's, the precursor doesn't go on depositing with its residues, and no foreign solid is named. One is named only if it's favoured at the end of every dose (in unlimited growth, of the precursor's), among the elements and the incomplete set of compounds, nearly all binary, that were calculated. The face also has to hold over one atom a nm² of each of its foreign elements, even if only in whole ligands, so a solid may be favoured within a window too. Of several, the one that gains most for each of its atoms is named, though another may be more stable. Where the cycles swing, and no solid passes that test in all of them, one that passes it in over half of them is named. All four functionals put every checked deposition from a halide, a carbonyl or RuO4 too far uphill, by about half of its enthalpy's mean size, so a lack of growth, or etching, may be false even where they agree.", "doubt": "Any metal from the precursor by itself grows at this compound face's rates, though it would soon cover the face, so such growth may be false. The precursor's carbon has no sink in the model's main runs, so any that stays shuts the face, and limits the growth by assumption. A lack of deposition by the precursor alone, or a window's upper end, is therefore no sign that it's stable. In the other limit, if its carbon can also become graphite with no barrier, which may be too easy, the precursor alone first goes on depositing at 50 °C in rev-vdW-DF2. Only bare C atoms and chains become graphite, so any other fragments can jam the face, and delay that by over 100 K.", "rev-vdW-DF2": {"outcomes": {"50 to 325 °C": "unlimited growth, off the film's composition, with solid C favoured", "350 to 425 °C": "unlimited growth, off the film's composition, with solid Al2O3 favoured", "450 to 475 °C": "unlimited growth, with solid Al2O3 favoured", "500 °C": "unlimited growth, off the film's composition, with solid Al2O3 favoured", "525 °C": "unlimited growth, off the film's composition, with solid C favoured", "550 to 650 °C": "unlimited growth, off the film's composition, with solid C favoured; the co-reactant by itself, from the clean face, goes on depositing its own metal"}, "°C": [100, 150, 200, 250, 300, 350, 400], "Ni in a cycle": [14, 390, 4700, 56000, 170000, 160000, 160000], "Al in a cycle": [0.048, 2.4, 9.7, 73, 790, 5700, 32000], "Ni from the precursor alone, with no sink for its carbon": [14, 410, 6800, 63000, 170000, 160000, 160000], "Ni from the precursor alone, if its residues can form solids, and its carbon graphite, with no barrier": [14, 410, 6800, 63000, 170000, 160000, 160000], "atoms from Al(N(CH3)2)3 alone, in one dose after a long exposure of the clean face": [0, 0, 0.038, 1.2, 18, 180, 1100], "where_the_layer_swings_from_cycle_to_cycle_so_that_the_last_ones'_mean_is_given": "125 °C", "C left in broken ligands by its first dose": [0, 0, 0, 0, 0, 0.34, 0.61]}, "r²SCAN+rVV10": {"outcomes": {"50 °C": "no growth of NiAl, with solid Al2O3 favoured", "75 to 375 °C": "unlimited growth, off the film's composition, with solid C favoured", "400 to 525 °C": "unlimited growth, off the film's composition, with solid Al2O3 favoured", "550 to 650 °C": "unlimited growth, off the film's composition, with solid C favoured"}, "°C": [100, 150, 200, 250, 300, 350, 400], "Ni in a cycle": [4.0, 71, 1300, 15000, 100000, 160000, 160000], "Al in a cycle": [0, 0, 0.81, 4.6, 9.9, 44, 10], "Ni from the precursor alone, with no sink for its carbon": [2.5, 72, 1400, 15000, 100000, 160000, 160000], "Ni from the precursor alone, if its residues can form solids, and its carbon graphite, with no barrier": [2.5, 72, 1400, 15000, 100000, 160000, 160000], "where_the_layer_swings_from_cycle_to_cycle_so_that_the_last_ones'_mean_is_given": "200 to 225 °C", "C left in broken ligands by its first dose": [0, 0, 0, 0, 0, 0.044, 1.4], "at_50_°C_where_the_cycles_give_no_growth": {"left_on_each_nm2": {"Ni(CO)2*": 2.6, "Al(N(CH3)2)3*": 1.4, "H*": 1.1, "Ni(CO)3*": 1.1}, "most_limiting_step": "CO* → CO(g), in the dose and purge of Ni(CO)4. Its barrier on the bare face is 1.47 eV. Made ten times faster both ways, it raises the growth a few cycles later from 0.039 to 0.17, the most of 4 tried that pile up no residue. Over the last 20 of 200 more cycles the mean growth is 0.17 with that haste, and 0.039 without."}}, "optB88-vdW": {"outcomes": {"50 to 325 °C": "unlimited growth, off the film's composition, with solid C favoured", "350 to 425 °C": "unlimited growth, off the film's composition, with solid Al2O3 favoured", "450 °C": "unlimited growth, with solid Al2O3 favoured", "475 to 550 °C": "unlimited growth, off the film's composition, with solid Al2O3 favoured", "575 to 650 °C": "unlimited growth, off the film's composition, with solid C favoured; the co-reactant by itself, from the clean face, goes on depositing its own metal"}, "°C": [100, 150, 200, 250, 300, 350, 400], "Ni in a cycle": [11, 420, 3400, 43000, 170000, 160000, 160000], "Al in a cycle": [0.039, 2.0, 10, 81, 900, 6200, 36000], "Ni from the precursor alone, with no sink for its carbon": [18, 520, 8400, 74000, 170000, 160000, 160000], "Ni from the precursor alone, if its residues can form solids, and its carbon graphite, with no barrier": [18, 520, 8400, 74000, 170000, 160000, 160000], "atoms from Al(N(CH3)2)3 alone, in one dose after a long exposure of the clean face": [0.015, 0, 0.028, 0.14, 2.8, 35, 300], "C left in broken ligands by its first dose": [0, 0, 0, 0, 0, 0.24, 0.41]}, "RPBE": {"outcomes": {"50 to 300 °C": "unlimited growth, off the film's composition, with solid C favoured", "325 to 650 °C": "unlimited growth, off the film's composition"}, "°C": [100, 150, 200, 250, 300, 350, 400], "Ni in a cycle": [52, 890, 4600, 8100, 6400, 4200, 3000], "Al in a cycle": [0, 0, 0, 0.0071, 0.11, 0.71, 2.7], "Ni from the precursor alone, with no sink for its carbon": [52, 890, 4600, 8100, 6400, 4200, 3000], "Ni from the precursor alone, if its residues can form solids, and its carbon graphite, with no barrier": [52, 890, 4600, 8100, 6400, 4200, 3000], "C left in broken ligands by its first dose": [0, 0, 0, 0, 0, 0, 0]}, "rev-vdW-DF2, if every adsorbate crowds every other": {"50 to 325 °C": "unlimited growth, off the film's composition, with solid C favoured", "350 to 450 °C": "unlimited growth, off the film's composition, with solid Al2O3 favoured", "475 to 550 °C": "unlimited growth, with solid Al2O3 favoured", "575 to 625 °C": "unlimited growth, off the film's composition, with solid C favoured", "650 °C": "unlimited growth, off the film's composition"}}, "one_simulated_cycle": {"about": "Cycle 100 of rev-vdW-DF2's simulation at 50 °C, on each nm². Only the largest amounts are given.", "doses": [{"dose": "Ni(CO)4", "gases_given_off_less_taken_up": {"CO(g)": 1.2, "Ni(CO)4(g)": -0.32, "H2(g)": 0.018}, "left_after_its_purge": {"Ni(CO)2*": 3.9, "Al(N(CH3)2)2*": 1.7, "Al(N(CH3)2)*": 0.81, "Ni*": 0.077, "CO*": 0.063}, "change_in_solids": {"Ni(s)": 0.14}}, {"dose": "Al(N(CH3)2)3", "gases_given_off_less_taken_up": {"CO(g)": 0.033, "H2(g)": 0.0073}, "left_after_its_purge": {"Ni(CO)2*": 3.8, "Al(N(CH3)2)2*": 1.7, "Al(N(CH3)2)*": 0.84, "CO*": 0.2, "Ni*": 0.077}, "change_in_solids": {"Ni(s)": 0.093}}, {"dose": "H2", "gases_given_off_less_taken_up": {"H2(g)": -0.031, "CO(g)": 0.03, "HN(CH3)2(g)": 0.011}, "left_after_its_purge": {"Ni(CO)2*": 3.7, "Al(N(CH3)2)2*": 1.7, "Al(N(CH3)2)*": 0.82, "CO*": 0.33, "Ni*": 0.077, "H*": 0.06}, "change_in_solids": {"Ni(s)": 0.078}}]}, "simulated_window_up_to_400_°C": {"rev-vdW-DF2": "none", "r²SCAN+rVV10": "none", "optB88-vdW": "none", "RPBE": "none", "agreement": "No functional has one.", "rev-vdW-DF2, if every adsorbate crowds every other": "none"}}